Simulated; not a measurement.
{"formula": "NaPuAs2O7", "space_group": "P1", "property": "magnetic ordering temperature, exchange couplings and magnons", "method": {"name": "r²SCAN+U (U = 1 eV on Pu) fit to collinear orders' energies, with a classical Monte Carlo", "program": "The DFT code and UppASD 6.0.2", "known_error": "Our tests had too few crystals with such spins to give its error."}, "notes": ["The couplings are from the energies of collinear orders, with the relaxed crystal held. 14 runs were made, in cells of up to 22 atoms. The k-meshes have 27 to 36 points.", "The Curie–Weiss temperature is much rougher than an ordering temperature, and can have the wrong sign where couplings compete.", "With the same couplings, quantum spins S would have mean-field and Curie–Weiss temperatures (S + 1)/S times as large as these classical ones.", "With a U the couplings and magnons may still be too strong. Classical spins order too low, which can hide that in the temperature.", "The remaining notes are on the crystal's structure and ground state.", "With spin–orbit coupling a gap in r²SCAN+U is usually too narrow, so it needn't be nearer the real one than the gap without.", "r²SCAN+U can choose the wrong magnetic order, or give one to a crystal that really has none."], "caution": "The crystal's structure or ground state is in some doubt; see the notes after the results.", "values": {"neel_temperature_K": null}, "structure": {"cell": {"a": 5.256, "b": 5.625, "c": 5.844, "alpha": 83.06, "beta": 83.19, "gamma": 89.12}, "sites": [["Na", "1a", 0, 0, 0], ["Pu", "1a", 0.0279, 0.5894, 0.5883], ["As", "1a", 0.4621, 0.4822, 0.0199], ["As", "1a", 0.611, 0.1021, 0.434], ["O", "1a", 0.1826, 0.8427, 0.6767], ["O", "1a", 0.2568, 0.3636, 0.8623], ["O", "1a", 0.3073, 0.6083, 0.241], ["O", "1a", 0.6358, 0.2334, 0.1265], ["O", "1a", 0.6872, 0.6622, 0.8654], ["O", "1a", 0.8048, 0.8703, 0.3691], ["O", "1a", 0.8627, 0.3033, 0.5172]], "relaxed_in": "r²SCAN+U (U = 1 eV on Pu)", "starting_structure": "a calculated one from the Alexandria database"}, "ground_state": {"method": "r²SCAN+U", "program": "dft", "energy_above_hull_meV_per_atom": 126, "magnetic_order": "antiferromagnetic"}, "notes_on_the_results": {"notes": ["Because of the f moments of Pu, none of the figures below is given as a value.", "They are fitted to E = −Σ J e·e over pairs of unit vectors, so a positive J favours parallel spins. There are 7 couplings, out to 8.9 Å, which take in those of longer bonds. The fit has no separate term for 3 bonds within that reach, the shortest at 7.76 Å, so their couplings are either missing or taken in by others. They have as many terms as there are energies, so nothing tests the fit. The spins are Pu 3.0 μB, by the orders' net moments. Spin–orbit coupling is left out, and the functional describes the f moments of Pu badly, so what follows may be far from the truth.", "The chief couplings in meV, each with the first atom's number of such neighbours and how their spins lie: Pu–Pu +0.09 (2 at 5.26 Å, opposed), +0.79 (2 at 5.62 Å, parallel), +0.03 (2 at 5.84 Å, opposed), +0.14 (2 at 7.38 Å, parallel), +0.01 (2 at 7.61 Å, opposed), −0.81 (2 at 7.64 Å, opposed), +0.01 (2 at 8.89 Å, parallel).", "All of one atom's couplings add up to: Pu +3.25 meV. In such a sum each counts as positive where it favours this order. In the model, parallel spins lie 1.4 meV per spin above this order, with the structure held.", "In the model this order is stable against every small turn, so no spiral, canting or other order lies lower.", "In a classical Monte Carlo (UppASD) it orders at 7.7 K, against 13 K in mean field. The Curie–Weiss temperature is +1.9 K for these classical spins.", "Magnons, by UppASD's linear spin-wave theory without anisotropy: their band is 3.4 meV wide, and long waves travel at 1.3 km/s in the fastest direction and 0.25 in the slowest.", "The remaining notes are on the crystal's structure and ground state.", "The ground state's moments on plutonium are the spins alone, without the orbital moments that spin–orbit coupling brings. The real moments on plutonium, and their order, may be quite different, or they may vanish."]}, "run_times": {"this_property": ["r²SCAN+U single point, 14 runs (22 atoms, spin-polarised): from 41 s (32 k-points) to 1.7 min (36 k-points) on 16 vCPUs (Intel Xeon), summing to 16 min.", "UppASD, classical Heisenberg Monte Carlo temperature scan with the model's ground state and spin waves (2 spins and 14 couplings per cell, supercells of some thousands of spins): 43 s on 16 vCPUs (AMD EPYC).", "Together these used 4.4 vCPU-hours."]}}